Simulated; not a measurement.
{"formula": "Sc3RhO6", "space_group": "R-3", "property": "electric field gradients and quadrupole couplings", "method": {"name": "r²SCAN", "program": "dft", "known_error": "In our tests on 74 crystals, 83 quadrupole couplings of various elements lay typically 10% from the measured ones, and within 25% four times in five, though small ones can be far off."}, "notes": ["The gradients are for atoms at rest. Vzz is the tensor's principal value of largest size. A coupling is the size of eQVzz/h, for the isotope's tabulated quadrupole moment Q (Stone, IAEA, INDC(NDS)-0833, 2021). A site's number counts its element's sites in the structure's order.", "The remaining notes are on the crystal's structure and ground state.", "In our tests on compounds of Rh, Ir, Pd, Pt or Au with oxygen or a halogen, the gap in r²SCAN was typically 30 to 50% narrower than HSE06's, which may itself be too wide."], "values": {"sites": {"Sc": {"Vzz_1e21_V_per_m2": -2.93, "asymmetry": 0.77, "Vzz_axis": "at 83° to its shortest bond (to O)", "isotope": "45Sc", "quadrupole_coupling_size_MHz": 15.6, "highest_NQR_line_MHz": 3.13}, "Rh1": {"Vzz_1e21_V_per_m2": 0.9, "asymmetry": 0.0}, "Rh2": {"Vzz_1e21_V_per_m2": -3.78, "asymmetry": 0.0}, "O1": {"Vzz_1e21_V_per_m2": 6.91, "asymmetry": 0.11, "isotope": "17O", "quadrupole_coupling_size_MHz": 4.28, "highest_NQR_line_MHz": 1.28}, "O2": {"Vzz_1e21_V_per_m2": 6.45, "asymmetry": 0.18, "isotope": "17O", "quadrupole_coupling_size_MHz": 3.99, "highest_NQR_line_MHz": 1.19}}}, "structure": {"cell": {"a": 8.832, "c": 10.318}, "sites": [["Sc", "18f", 0.0429, 0.2665, 0.2051], ["Rh", "3a", 0, 0, 0], ["Rh", "3b", 0, 0, 0.5], ["O", "18f", 0.0226, 0.2135, 0.4009], ["O", "18f", 0.0278, 0.1871, 0.8724]], "relaxed_in": "r²SCAN", "starting_structure": "a calculated one from the Alexandria database"}, "ground_state": {"method": "r²SCAN", "program": "dft", "energy_above_hull_meV_per_atom": 5, "magnetic_order": "none"}, "run_times": {"this_property": ["r²SCAN single point with electric field gradients (20 atoms, 196 k-points): 6 s on 16 vCPUs (AMD EPYC)."]}}